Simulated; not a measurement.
{"material": "amorphous SiO₂/largely crystalline HfO₂ with an oxide layer of 75% Dy and 25% Ba", "family": "dipole layers between amorphous silica and largely crystalline hafnia", "design": {"dopant": "Dy", "codopant": "Ba", "share": 25}, "added_cations_1e14_per_cm2": {"Ba": 1.81, "Dy": 5.44}, "method": "Learned potentials made this structure. NEP89 quenched the two films, and PET-MAD relaxed them, and then, with every mass set to 25 u, melted the middle of the stack at 5000 K, held it at 3200 K for 4.5 ps, cooled it to 1400 K in 9 ps and then to 100 K, and relaxed it. r²SCAN in our DFT code at 500 eV (PAW, Γ point, dipole correction) then relaxed it for up to 12 steps, towards 0.12 eV/Å. Atoms tagged 0 stayed where the potentials put them, and those tagged 2 moved as one body. The undoped stacks' and crystalline oxides' values were calculated beforehand in our DFT code, with the same PAW files. A threshold shift is the vacuum step of a blank, which is the same stack with a layer of HfO₂, less this stack's. The learned potential is poor for open 4f shells, so it melted Y in place of Dy, and only the DFT relaxation tells the two apart. There Dy is trivalent, with its 4f electrons held in the core, so their levels are left out of the gap.", "check_against_measurements": "This method missed its check: for six elements, differences between mean shifts were 0.32 V off, where 0.25 was allowed and predicting no change gives 0.44. That supports a large change's direction, and not its size. The other quantities are unchecked. No measured shift was compared for Ba. Measured with Dy alone, in other stacks: about −0.25 V from a 1 nm cap, of which an unknown share reached the interface (Van Elshocht et al., Journal of Vacuum Science and Technology B 27, 209, 2009).", "limits": "There is no silicon channel, gate metal or fixed charge, and the layer was put at the interface by hand. The potentials have no explicit long-range electrostatics. PET-MAD's energies favour large dipoles more than r²SCAN's do, so it probably exaggerates differences between layers. The slab's free faces can set its gap. The melt's height is fixed by an assumed volume for each oxide, which the added thickness mostly repeats.", "note": "This is one small glass. Its step scatters from glass to glass by 0.6 to 1.2 V, depending on the layer, so only the mean of many is a prediction. A state's shares are as our DFT code divides it among the atoms, and another division would give other shares.", "caution": "Some of these results are doubtful; see the notes after them.", "zero_of_the_shifts": "The blank only adds HfO₂ to HfO₂, which should shift nothing, yet its vacuum step lies 0.26 ± 0.05 V from that of the stack with no layer, for an unknown cause. So the zero of these shifts is unsure by about that much, and those from the blank were mostly more negative than the measured ones.", "threshold_shift_of_all_cells_V": {"mean": -0.667, "standard_error": 0.075, "cells": 128, "mean_from_the_stack_with_no_layer": -0.402}, "r2SCAN": {"vacuum_step_hafnia_less_silica_eV": -1.691, "slab_gap_eV": 3.604, "highest_filled_state_shares": {"Si": 0.05, "O": 0.94, "Hf": 0.0, "Dy": 0.0, "Ba": 0.02}, "lowest_empty_state_shares": {"Si": 0.0, "O": 0.4, "Hf": 0.6, "Dy": 0.0, "Ba": 0.0}, "threshold_shift_V": 0.165, "largest_force_left_eV_per_angstrom": 0.067, "dopants": {"Ba": {"effective_coordination_number": 3.53, "oxygen_bond_angstrom": 2.603, "share_of_its_oxygens_on_Si": 0.86, "share_of_its_oxygens_on_Hf": 0.14}, "Dy": {"effective_coordination_number": 5.51, "oxygen_bond_angstrom": 2.265, "share_of_its_oxygens_on_Si": 0.42, "share_of_its_oxygens_on_Hf": 0.58}}, "Si_O_Si_bridges": 41, "oxygens_on_one_Si": 14, "O_O_bonds": 0}, "structure_from_the_learned_potentials": {"cell_angstrom": [10.5, 10.5, 30.0], "elements": "Si Si O O Si O Si O Si Si O O O O O O Si O O Si O O Si O O O O O Si O O O O Si O O Si Si O O Si O Si Si O O Si Si O O O O O O Si O O O O O O O Si O O Si O Si Si O O Si O O O Hf Hf O Hf Hf O Hf Hf O O O O O O Hf O O O O O O O O O Hf Hf O O O Hf Hf O O O Hf O O O O Hf O Hf O O Hf Hf O Hf Hf Hf Hf O O O O O Hf O Hf O O O O O Hf O O O Hf Dy O Ba O O O Dy O Ba Dy Dy Dy O O O O Dy O O", "tags": "1010111100011110001000011011000000011001111000111010100111000110000100011122122211121221221112212221211211121222212111221211212111222211212111221111111111111111111", "positions_angstrom": [[1.3, 2.16, 15.577], [3.743, 7.962, 6.471], [0.252, 10.081, 13.047], [6.683, 7.696, 8.366], [7.249, 5.759, 15.69], [1.11, 7.594, 9.901], [3.385, 2.754, 13.705], [2.702, 5.606, 9.474], [7.82, 4.75, 7.524], [2.595, 2.684, 7.8], [5.491, 1.182, 6.637], [1.308, 0.538, 15.257], [8.039, 9.211, 17.609], [5.831, 9.905, 15.622], [6.849, 9.609, 9.976], [7.615, 5.301, 9.042], [2.109, 6.927, 8.78], [10.08, 1.79, 8.637], [6.478, 7.005, 10.734], [6.416, 6.373, 9.25], [4.412, 10.348, 8.599], [3.906, 3.559, 8.12], [4.159, 0.345, 7.063], [6.089, 0.272, 19.042], [2.326, 10.032, 11.446], [9.396, 4.462, 7.361], [6.495, 4.533, 12.55], [4.874, 0.236, 11.129], [6.806, 7.455, 6.754], [1.114, 6.364, 7.648], [6.284, 1.548, 9.134], [2.072, 2.208, 9.237], [2.573, 7.153, 5.619], [4.028, 4.717, 9.24], [5.128, 5.672, 8.588], [10.417, 9.803, 10.414], [10.149, 8.335, 9.862], [6.64, 1.864, 7.568], [7.368, 5.939, 6.499], [4.69, 6.532, 12.877], [0.28, 9.863, 14.658], [3.783, 4.214, 13.155], [0.787, 0.016, 11.573], [9.496, 8.738, 6.826], [3.752, 9.564, 6.171], [1.523, 3.654, 7.127], [3.68, 0.033, 12.209], [0.52, 2.442, 9.841], [4.585, 4.5, 10.753], [0.493, 5.216, 5.431], [7.175, 8.874, 12.488], [6.892, 3.44, 7.291], [4.293, 2.367, 14.971], [9.544, 8.254, 8.387], [1.056, 6.641, 6.056], [8.897, 7.784, 10.772], [0.532, 1.566, 11.248], [10.472, 3.859, 10.261], [3.296, 7.754, 8.035], [2.926, 1.389, 6.91], [8.011, 1.134, 7.171], [9.309, 9.999, 15.32], [5.008, 5.008, 12.31], [10.473, 7.84, 5.874], [5.292, 7.533, 6.138], [9.605, 1.288, 7.143], [10.063, 10.273, 6.761], [5.609, 0.161, 9.711], [0.107, 3.94, 6.423], [7.954, 8.522, 6.284], [10.096, 2.412, 6.034], [7.345, 8.417, 10.988], [0.04, 5.776, 17.096], [5.782, 5.721, 20.895], [1.916, 4.006, 22.752], [8.636, 0.505, 24.134], [4.544, 0.458, 20.39], [4.634, 7.511, 22.558], [3.389, 0.507, 24.143], [6.05, 2.257, 23.033], [5.603, 7.504, 18.882], [1.86, 9.283, 19.174], [1.895, 2.18, 18.904], [9.887, 4.009, 22.548], [0.658, 2.288, 20.882], [9.886, 0.508, 22.552], [4.685, 2.26, 24.51], [8.054, 7.145, 19.854], [4.635, 0.511, 22.556], [0.803, 5.757, 23.034], [8.626, 2.097, 20.357], [8.323, 4.587, 15.32], [5.751, 9.178, 20.971], [9.884, 7.508, 22.549], [1.915, 7.509, 22.754], [3.274, 9.263, 20.625], [9.933, 2.26, 24.508], [7.493, 9.258, 24.558], [7.493, 5.753, 24.563], [7.018, 9.0, 19.314], [6.05, 9.257, 23.036], [2.344, 2.242, 16.849], [5.493, 4.259, 18.77], [2.242, 2.258, 24.569], [9.862, 7.643, 20.404], [9.85, 0.577, 20.482], [0.188, 8.061, 18.603], [2.244, 9.258, 24.568], [0.66, 9.257, 20.907], [3.388, 7.507, 24.145], [7.165, 0.507, 22.742], [4.635, 4.015, 22.558], [1.915, 0.507, 22.755], [3.195, 0.262, 18.526], [0.802, 2.257, 23.037], [8.634, 9.503, 20.422], [6.798, 5.813, 19.047], [8.288, 4.372, 19.164], [9.934, 9.254, 24.508], [8.639, 7.504, 24.135], [9.813, 3.844, 20.395], [7.492, 2.255, 24.557], [4.234, 7.423, 20.448], [1.776, 5.719, 18.158], [0.801, 9.256, 23.037], [9.293, 4.024, 17.012], [7.165, 4.007, 22.743], [2.745, 7.484, 18.779], [3.197, 5.737, 20.678], [2.914, 4.041, 18.731], [7.162, 7.505, 22.75], [3.388, 4.007, 24.144], [9.934, 5.755, 24.505], [8.638, 4.005, 24.133], [0.161, 5.764, 20.694], [3.274, 2.143, 20.373], [4.685, 5.758, 24.52], [5.426, 2.013, 17.24], [2.242, 5.758, 24.564], [4.242, 4.055, 20.441], [7.61, 7.178, 14.988], [0.359, 3.646, 18.658], [4.687, 9.26, 24.514], [6.048, 5.755, 23.041], [7.618, 0.405, 16.314], [8.252, 2.29, 17.324], [8.777, 4.879, 11.776], [2.775, 5.553, 16.533], [7.795, 6.066, 17.256], [3.342, 1.561, 12.656], [4.361, 3.919, 16.71], [0.74, 8.382, 15.15], [2.438, 6.505, 14.169], [9.423, 7.809, 16.559], [6.844, 2.423, 18.958], [5.838, 8.289, 13.949], [1.87, 3.0, 14.305], [4.042, 9.538, 13.415], [5.694, 2.284, 20.898], [0.6, 0.514, 18.879], [4.178, 0.6, 16.332], [10.412, 2.809, 15.936], [5.704, 5.36, 15.794]]}, "structure_after_r2SCAN": {"cell_angstrom": [10.5, 10.5, 30.0], "elements": "Si Si O O Si O Si O Si Si O O O O O O Si O O Si O O Si O O O O O Si O O O O Si O O Si Si O O Si O Si Si O O Si Si O O O O O O Si O O O O O O O Si O O Si O Si Si O O Si O O O Hf Hf O Hf Hf O Hf Hf O O O O O O Hf O O O O O O O O O Hf Hf O O O Hf Hf O O O Hf O O O O Hf O Hf O O Hf Hf O Hf Hf Hf Hf O O O O O Hf O Hf O O O O O Hf O O O Hf Dy O Ba O O O Dy O Ba Dy Dy Dy O O O O Dy O O", "tags": "1010111100011110001000011011000000011001111000111010100111000110000100011122122211121221221112212221211211121222212111221211212111222211212111221111111111111111111", "positions_angstrom": [[1.226, 1.898, 15.231], [3.743, 7.962, 6.471], [0.149, 9.874, 12.797], [6.683, 7.696, 8.366], [7.185, 5.45, 15.243], [1.113, 7.573, 9.908], [3.336, 2.643, 13.396], [2.712, 5.613, 9.492], [7.82, 4.75, 7.524], [2.595, 2.684, 7.8], [5.491, 1.182, 6.637], [1.241, 0.268, 14.972], [7.994, 8.917, 17.27], [5.752, 9.5, 15.464], [6.96, 9.621, 9.891], [7.615, 5.301, 9.042], [2.109, 6.927, 8.78], [10.08, 1.79, 8.637], [6.51, 7.021, 10.732], [6.416, 6.373, 9.25], [4.412, 10.348, 8.599], [3.906, 3.559, 8.12], [4.159, 0.345, 7.063], [6.068, -0.047, 18.689], [2.336, 9.975, 11.377], [9.396, 4.462, 7.361], [6.373, 4.706, 12.669], [4.958, -0.016, 11.096], [6.806, 7.455, 6.754], [1.114, 6.364, 7.648], [6.284, 1.548, 9.134], [2.072, 2.208, 9.237], [2.573, 7.153, 5.619], [4.028, 4.717, 9.24], [5.128, 5.672, 8.588], [10.475, 9.846, 10.203], [10.169, 8.335, 9.836], [6.64, 1.864, 7.568], [7.368, 5.939, 6.499], [4.402, 6.543, 12.744], [0.186, 9.618, 14.393], [3.69, 4.177, 13.075], [0.794, -0.03, 11.436], [9.496, 8.738, 6.826], [3.752, 9.564, 6.171], [1.523, 3.654, 7.127], [3.682, 0.051, 12.083], [0.525, 2.439, 9.843], [4.614, 4.464, 10.733], [0.493, 5.216, 5.431], [7.142, 8.925, 12.438], [6.892, 3.44, 7.291], [4.236, 2.126, 14.608], [9.544, 8.254, 8.387], [1.056, 6.641, 6.056], [8.945, 7.823, 10.8], [0.547, 1.536, 11.232], [10.491, 3.853, 10.29], [3.296, 7.754, 8.035], [2.926, 1.389, 6.91], [8.011, 1.134, 7.171], [9.223, 9.748, 15.048], [4.884, 5.042, 12.282], [10.473, 7.84, 5.874], [5.292, 7.533, 6.138], [9.605, 1.288, 7.143], [10.063, 10.273, 6.761], [5.662, 0.11, 9.666], [0.107, 3.94, 6.423], [7.954, 8.522, 6.284], [10.096, 2.412, 6.034], [7.391, 8.445, 10.959], [0.012, 5.485, 16.64], [5.733, 5.38, 20.462], [1.842, 3.654, 22.338], [8.561, 0.153, 23.72], [4.48, 0.117, 19.969], [4.56, 7.159, 22.145], [3.314, 0.155, 23.73], [5.975, 1.905, 22.619], [5.522, 7.171, 18.453], [1.794, 8.947, 18.767], [1.822, 1.835, 18.526], [9.812, 3.658, 22.134], [0.586, 1.942, 20.458], [9.811, 0.156, 22.138], [4.61, 1.909, 24.096], [7.98, 6.788, 19.402], [4.56, 0.159, 22.142], [0.728, 5.405, 22.62], [8.563, 1.743, 19.908], [8.328, 4.355, 14.82], [5.665, 8.811, 20.564], [9.809, 7.157, 22.135], [1.841, 7.157, 22.34], [3.202, 8.935, 20.213], [9.859, 1.908, 24.094], [7.419, 8.906, 24.144], [7.418, 5.401, 24.149], [6.947, 8.649, 18.934], [5.975, 8.905, 22.622], [2.278, 1.994, 16.484], [5.412, 3.896, 18.377], [2.168, 1.906, 24.155], [9.775, 7.297, 19.99], [9.766, 0.219, 20.068], [0.108, 7.717, 18.204], [2.169, 8.906, 24.154], [0.593, 8.907, 20.493], [3.313, 7.156, 23.731], [7.09, 0.155, 22.328], [4.56, 3.663, 22.144], [1.84, 0.156, 22.341], [3.116, -0.067, 18.108], [0.728, 1.905, 22.623], [8.558, 9.136, 20.06], [6.698, 5.48, 18.57], [8.2, 4.061, 18.784], [9.86, 8.902, 24.094], [8.564, 7.152, 23.721], [9.733, 3.503, 19.969], [7.417, 1.903, 24.143], [4.163, 7.08, 20.042], [1.673, 5.37, 17.802], [0.727, 8.905, 22.623], [9.208, 3.771, 16.604], [7.091, 3.656, 22.329], [2.655, 7.122, 18.432], [3.151, 5.398, 20.349], [2.817, 3.706, 18.407], [7.087, 7.153, 22.336], [3.313, 3.655, 23.73], [9.859, 5.403, 24.091], [8.563, 3.653, 23.719], [0.091, 5.418, 20.275], [3.208, 1.78, 19.982], [4.61, 5.406, 24.106], [5.391, 1.62, 16.817], [2.167, 5.406, 24.15], [4.174, 3.71, 20.056], [7.472, 6.924, 14.626], [0.275, 3.342, 18.237], [4.612, 8.908, 24.1], [5.973, 5.403, 22.627], [7.499, 0.123, 16.01], [8.165, 2.055, 16.902], [8.649, 4.76, 11.741], [2.733, 5.219, 16.224], [7.81, 5.702, 16.82], [3.422, 1.658, 12.157], [4.302, 3.567, 16.378], [0.634, 8.123, 14.853], [2.075, 6.104, 13.96], [9.325, 7.523, 16.203], [6.765, 2.102, 18.552], [5.712, 8.138, 13.735], [1.8, 2.732, 13.955], [3.986, 9.794, 13.472], [5.62, 1.95, 20.5], [0.518, 0.171, 18.474], [4.064, 0.262, 15.819], [10.336, 2.562, 15.526], [5.684, 5.001, 15.558]]}, "notes_on_the_results": {"known_limit": "Where our DFT code holds a lanthanide's 4f shell in the core, it uses pslibrary's PAW files with an added f projector. That projector was set by agreement with VASP, so a repeat in VASP isn't wholly independent. "}, "run_times": ["melt and quench of 2 cells with the learned potential PET-MAD, 64 runs (163 atoms): 2,041 to 4,757 s each on 4 vCPUs (AMD EPYC, Intel Xeon).", "r²SCAN relaxation in our DFT code, 128 runs (163 atoms): 119 to 1,450 s each on 16 vCPUs (AMD EPYC, Intel Xeon).", "HSE06 single point in our DFT code, 4 runs (163 atoms): 458 to 1,595 s each on 16 vCPUs (AMD EPYC, Intel Xeon)."]}